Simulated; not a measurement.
{"material": "monolayer MoSe₂ on TiS₂", "family": "contacts to monolayer semiconductors", "design": {"channel": "MoSe2", "contact": "TiS2", "face": null}, "system": "monolayer MoSe₂ on TiS₂", "channel": "MoSe₂", "contact": "TiS₂", "contact_structure": "1T", "contact_face": "(0001)", "method": "One unstrained sheet on a slab of the contact, relaxed in r²SCAN+rVV10 by our DFT code, with 0.1 eV of Gaussian smearing, from a structure that the learned potential PET-MAD had chosen and relaxed. The free sheet's HSE06 band edges, with spin–orbit shifts from r²SCAN in VASP, are placed by the electrostatic potential at the sheet's innermost atoms. The values are the cells' weighted mean.", "check_against_measurements": {"summary": "Against published spectra of 18 monolayers on clean conductors (such as those of Bruix et al.), hole barriers were 0.20 eV off (root mean square, and 0.64 at worst), and the change from one channel to another 0.13 eV off, while three monolayer transistors' electron barriers (Xing et al. and Liu et al.) were 0.16 to 0.63 eV under the calculated ones. The change from one contact to another is much less sure: in those spectra it was 0.23 eV off, no better than predicting no change (0.20), and in devices, mostly of thicker flakes that were calculated as one sheet, it was 0.34 eV off against 0.42, a gain that rests on one laboratory's series, with only 5 of 14 large calculated changes measured at half their size or more. One more measured contact gave no result, as its relaxation didn't settle. A later comparison, with one spectrum each of MoSSe, WSSe, PtTe₂, phosphorene, arsenene and PbI₂ (such as that of Sakano et al.), was worse: their hole barriers were 0.38 eV off (0.73 for phosphorene), and a change of channel 0.41 eV, against 0.73 for predicting none. Beyond those, only the dichalcogenides of Mo and W, PtSe₂, InSe and GaSe were compared. The other properties, the metallic compounds and most of the other contacts weren't.", "properties": {"electron barrier": {"bar": "missed, with an error of 0.23 eV in a change of contact in spectra, against 0.20 for predicting no change, though it met the bar in devices and, over all the spectra, for a change of channel", "least_change_taken_as_resolved": "0.45 eV"}, "hole barrier": {"bar": "missed, with an error of 0.23 eV in a change of contact in spectra, against 0.20 for predicting no change, though it met the bar in devices and, over all the spectra, for a change of channel", "least_change_taken_as_resolved": "0.45 eV"}}, "failed": {"a barrier's change between two contacts, against spectra": "an error in a change of 0.23 eV, against a bar of 0.40 and 0.20 for predicting no change, though it beat that against devices"}}, "limits": "This is an ideal, clean and static contact to an undoped sheet, unlike a metal that is evaporated straight onto one. The free sheet's edges are moved rigidly, which leaves out the contact's screening of the gap and the mixing of their states. Barriers read from transistors can be far lower. Only Fe, Co and Ni have spin, and no charge density wave is looked for. The sheet can shift one thin slab's work function by up to about 0.3 eV.", "definitions": "The electron barrier is the sheet's conduction edge less the Fermi level, and the hole barrier the Fermi level less its valence edge. The spacing is between the two facing planes of atoms. The work of separation parts the two without letting either relax.", "free_sheet": {"lattice_A": [3.304, 3.304], "ionisation_energy_eV": 5.622, "electron_affinity_eV": 3.817}, "values": {"electron_barrier_eV": 1.72, "hole_barrier_eV": 0.085, "work_function_of_slab_underside_eV": 5.943, "vacuum_level_change_on_adding_sheet_eV": -0.4, "rigid_work_of_separation_J_per_m2": 0.299, "spacing_between_outer_planes_A": 3.316}, "cells": [{"contact_thickness": "2 layers", "contact_strains": [0.0083, 0.0083], "area_A2": 122.88, "weight": 0.79, "values": {"electron_barrier_eV": 1.716, "hole_barrier_eV": 0.089, "work_function_of_slab_underside_eV": 5.953, "vacuum_level_change_on_adding_sheet_eV": -0.415, "rigid_work_of_separation_J_per_m2": 0.288, "spacing_between_outer_planes_A": 3.349}, "largest_force_eV_per_A": 0.01, "structure_from_learned_potential": {"cell_A": [[-3.304, 11.444, 0.0], [-8.259, -8.583, 0.0], [0.0, 0.0, 29.334]], "symbols": ["Mo", "Se", "Se", "Mo", "Se", "Se", "Mo", "Se", "Se", "Mo", "Se", "Se", "Mo", "Se", "Se", "Mo", "Se", "Se", "Mo", "Se", "Se", "Mo", "Se", "Se", "Mo", "Se", "Se", "Mo", "Se", "Se", "Mo", "Se", "Se", "Mo", "Se", "Se", "Mo", "Se", "Se", "S", "S", "S", "S", "S", "S", "S", "S", "S", "S", "S", "S", "Ti", "Ti", "Ti", "Ti", "Ti", "Ti", "Ti", "Ti", "Ti", "Ti", "Ti", "Ti", "S", "S", "S", "S", "S", "S", "S", "S", "S", "S", "S", "S", "S", "S", "S", "S", "S", "S", "S", "S", "S", "S", "S", "S", "Ti", "Ti", "Ti", "Ti", "Ti", "Ti", "Ti", "Ti", "Ti", "Ti", "Ti", "Ti", "S", "S", "S", "S", "S", "S", "S", "S", "S", "S", "S", "S"], "positions_A": [[-13.934, -0.486, 20.679], [-13.935, 1.425, 22.33], [-13.93, 1.418, 19.019], [-15.586, 2.38, 20.673], [-15.593, 4.286, 22.328], [-15.588, 4.283, 19.012], [-17.246, 5.234, 20.669], [-17.246, 7.139, 22.33], [-17.254, 7.141, 19.021], [-12.285, 2.379, 20.669], [-12.291, 4.284, 22.328], [-12.288, 4.291, 19.013], [-13.941, 5.238, 20.67], [-13.94, 7.145, 22.327], [-13.944, 7.143, 19.011], [-15.594, 8.093, 20.673], [-15.585, 10.002, 22.327], [-15.593, 9.993, 19.015], [-10.642, 5.244, 20.675], [-10.641, 7.151, 22.33], [-10.633, 7.157, 19.02], [-12.291, 8.103, 20.668], [-12.287, 10.01, 22.319], [-12.284, 10.007, 19.005], [-13.939, 10.958, 20.662], [-13.939, 12.864, 22.32], [-13.943, 12.866, 19.006], [-7.338, 5.235, 20.68], [-7.332, 7.146, 22.334], [-7.33, 7.146, 19.035], [-8.985, 8.106, 20.679], [-8.985, 10.015, 22.327], [-8.97, 10.011, 19.015], [-10.636, 10.963, 20.662], [-10.641, 12.867, 22.32], [-10.639, 12.872, 19.006], [-12.293, 13.822, 20.664], [-12.296, 15.725, 22.329], [-12.299, 15.74, 19.018], [0.007, 0.006, 15.645], [-1.646, 5.73, 15.645], [-2.47, 2.391, 15.649], [-3.31, -0.95, 15.631], [-4.126, -4.286, 15.598], [-4.133, 8.127, 15.629], [-4.945, 4.788, 15.626], [-5.772, 1.439, 15.645], [-6.61, -1.916, 15.63], [-7.42, -5.249, 15.628], [-8.234, 3.823, 15.625], [-9.077, 0.484, 15.646], [-1.921, 0.48, 14.233], [-3.561, 6.207, 14.237], [-4.386, 2.867, 14.232], [-5.226, -0.474, 14.239], [-6.049, -3.819, 14.203], [-2.747, -2.855, 14.206], [-6.864, 5.25, 14.202], [-7.692, 1.908, 14.233], [-8.525, -1.428, 14.233], [-1.089, 3.809, 14.233], [-6.868, -7.16, 14.235], [-2.741, 9.541, 14.235], [-1.367, -1.414, 12.833], [-3.018, 4.299, 12.84], [-3.849, 0.962, 12.842], [-4.682, -2.369, 12.824], [-5.504, -5.726, 12.822], [-5.49, 6.686, 12.822], [-6.318, 3.335, 12.831], [-7.154, 0.005, 12.839], [-7.99, -3.333, 12.832], [-0.547, 1.91, 12.841], [-9.627, 2.387, 12.838], [-2.195, 7.64, 12.838], [0.0, 0.0, 9.799], [-1.652, 5.722, 9.799], [-2.478, 2.384, 9.799], [-3.304, -0.954, 9.799], [-4.13, -4.292, 9.799], [-4.13, 8.106, 9.799], [-4.956, 4.768, 9.799], [-5.781, 1.43, 9.799], [-6.607, -1.907, 9.799], [-7.433, -5.245, 9.799], [-8.259, 3.815, 9.799], [-9.085, 0.477, 9.799], [-1.927, 0.477, 8.4], [-3.579, 6.199, 8.4], [-4.405, 2.861, 8.4], [-5.231, -0.477, 8.4], [-6.057, -3.815, 8.4], [-2.753, -2.861, 8.4], [-6.883, 5.245, 8.4], [-7.708, 1.907, 8.4], [-8.534, -1.43, 8.4], [-1.101, 3.815, 8.4], [-6.883, -7.153, 8.4], [-2.753, 9.537, 8.4], [-1.376, -1.43, 7.0], [-3.028, 4.292, 7.0], [-3.854, 0.954, 7.0], [-4.68, -2.384, 7.0], [-5.506, -5.722, 7.0], [-5.506, 6.676, 7.0], [-6.332, 3.338, 7.0], [-7.158, 0.0, 7.0], [-7.984, -3.338, 7.0], [-0.551, 1.907, 7.0], [-9.636, 2.384, 7.0], [-2.202, 7.63, 7.0]]}, "structure_after_dft": {"cell_A": [[-3.304, 11.444, 0.0], [-8.259, -8.583, 0.0], [0.0, 0.0, 29.334]], "symbols": ["Mo", "Se", "Se", "Mo", "Se", "Se", "Mo", "Se", "Se", "Mo", "Se", "Se", "Mo", "Se", "Se", "Mo", "Se", "Se", "Mo", "Se", "Se", "Mo", "Se", "Se", "Mo", "Se", "Se", "Mo", "Se", "Se", "Mo", "Se", "Se", "Mo", "Se", "Se", "Mo", "Se", "Se", "S", "S", "S", "S", "S", "S", "S", "S", "S", "S", "S", "S", "Ti", "Ti", "Ti", "Ti", "Ti", "Ti", "Ti", "Ti", "Ti", "Ti", "Ti", "Ti", "S", "S", "S", "S", "S", "S", "S", "S", "S", "S", "S", "S", "S", "S", "S", "S", "S", "S", "S", "S", "S", "S", "S", "S", "Ti", "Ti", "Ti", "Ti", "Ti", "Ti", "Ti", "Ti", "Ti", "Ti", "Ti", "Ti", "S", "S", "S", "S", "S", "S", "S", "S", "S", "S", "S", "S"], "positions_A": [[-13.933, -0.485, 20.624], [-13.93, 1.428, 22.274], [-13.928, 1.418, 18.96], [-15.582, 2.378, 20.615], [-15.589, 4.285, 22.269], [-15.589, 4.282, 18.949], [-17.244, 5.233, 20.612], [-17.245, 7.138, 22.276], [-17.254, 7.141, 18.964], [-12.282, 2.382, 20.611], [-12.29, 4.288, 22.27], [-12.286, 4.293, 18.95], [-13.94, 5.24, 20.61], [-13.94, 7.145, 22.269], [-13.945, 7.145, 18.95], [-15.595, 8.094, 20.617], [-15.584, 10.003, 22.274], [-15.593, 9.997, 18.962], [-10.64, 5.248, 20.617], [-10.641, 7.154, 22.275], [-10.633, 7.16, 18.962], [-12.292, 8.105, 20.611], [-12.286, 10.011, 22.267], [-12.285, 10.009, 18.948], [-13.937, 10.961, 20.609], [-13.938, 12.868, 22.268], [-13.939, 12.869, 18.949], [-7.336, 5.238, 20.626], [-7.33, 7.148, 22.283], [-7.33, 7.147, 18.978], [-8.982, 8.106, 20.624], [-8.981, 10.016, 22.273], [-8.972, 10.01, 18.96], [-10.634, 10.963, 20.609], [-10.638, 12.867, 22.268], [-10.638, 12.87, 18.95], [-12.29, 13.823, 20.611], [-12.296, 15.728, 22.275], [-12.295, 15.74, 18.964], [0.008, -0.0, 15.618], [-1.648, 5.729, 15.615], [-2.471, 2.388, 15.63], [-3.31, -0.951, 15.61], [-4.126, -4.29, 15.583], [-4.128, 8.119, 15.601], [-4.944, 4.781, 15.604], [-5.777, 1.432, 15.616], [-6.611, -1.912, 15.603], [-7.424, -5.253, 15.606], [-8.243, 3.813, 15.599], [-9.078, 0.479, 15.611], [-1.921, 0.482, 14.226], [-3.573, 6.204, 14.208], [-4.399, 2.862, 14.224], [-5.225, -0.476, 14.211], [-6.056, -3.812, 14.204], [-2.748, -2.856, 14.205], [-6.875, 5.247, 14.202], [-7.7, 1.906, 14.206], [-8.532, -1.428, 14.206], [-1.099, 3.816, 14.223], [-6.875, -7.15, 14.211], [-2.747, 9.544, 14.208], [-1.372, -1.419, 12.819], [-3.019, 4.29, 12.825], [-3.847, 0.96, 12.827], [-4.679, -2.376, 12.812], [-5.504, -5.726, 12.811], [-5.496, 6.681, 12.811], [-6.318, 3.336, 12.817], [-7.153, 0.002, 12.816], [-7.986, -3.34, 12.818], [-0.551, 1.908, 12.826], [-9.631, 2.385, 12.816], [-2.196, 7.634, 12.816], [0.0, 0.0, 9.876], [-1.652, 5.722, 9.876], [-2.478, 2.384, 9.876], [-3.304, -0.954, 9.876], [-4.13, -4.292, 9.876], [-4.13, 8.106, 9.876], [-4.956, 4.768, 9.876], [-5.781, 1.43, 9.876], [-6.607, -1.907, 9.876], [-7.433, -5.245, 9.876], [-8.259, 3.815, 9.876], [-9.085, 0.477, 9.876], [-1.927, 0.477, 8.482], [-3.579, 6.199, 8.482], [-4.405, 2.861, 8.482], [-5.231, -0.477, 8.482], [-6.057, -3.815, 8.482], [-2.753, -2.861, 8.482], [-6.883, 5.245, 8.482], [-7.708, 1.907, 8.482], [-8.534, -1.43, 8.482], [-1.101, 3.815, 8.482], [-6.883, -7.153, 8.482], [-2.753, 9.537, 8.482], [-1.376, -1.43, 7.086], [-3.028, 4.292, 7.086], [-3.854, 0.954, 7.086], [-4.68, -2.384, 7.086], [-5.506, -5.722, 7.086], [-5.506, 6.676, 7.086], [-6.332, 3.338, 7.086], [-7.158, 0.0, 7.086], [-7.984, -3.338, 7.086], [-0.551, 1.907, 7.086], [-9.636, 2.384, 7.086], [-2.202, 7.63, 7.086]]}}, {"contact_thickness": "2 layers", "contact_strains": [-0.0313, -0.0313], "area_A2": 9.45, "weight": 0.21, "values": {"electron_barrier_eV": 1.738, "hole_barrier_eV": 0.067, "work_function_of_slab_underside_eV": 5.905, "vacuum_level_change_on_adding_sheet_eV": -0.343, "rigid_work_of_separation_J_per_m2": 0.337, "spacing_between_outer_planes_A": 3.192}, "largest_force_eV_per_A": 0.002, "structure_from_learned_potential": {"cell_A": [[3.304, 0.0, 0.0], [-1.652, 2.861, 0.0], [0.0, 0.0, 29.569]], "symbols": ["Mo", "Se", "Se", "S", "Ti", "S", "S", "Ti", "S"], "positions_A": [[0.015, 1.835, 20.912], [0.014, 3.743, 22.569], [0.016, 3.744, 19.259], [0.001, -0.042, 16.048], [1.652, 0.911, 14.593], [0.0, 1.868, 13.144], [0.0, 0.0, 9.909], [1.652, 0.954, 8.457], [0.0, 1.907, 7.0]]}, "structure_after_dft": {"cell_A": [[3.304, 0.0, 0.0], [-1.652, 2.861, 0.0], [0.0, 0.0, 29.569]], "symbols": ["Mo", "Se", "Se", "S", "Ti", "S", "S", "Ti", "S"], "positions_A": [[0.012, 1.849, 20.806], [0.012, 3.756, 22.463], [0.012, 3.756, 19.148], [0.005, -0.023, 15.956], [1.657, 0.931, 14.5], [0.005, 1.885, 13.052], [0.0, 0.0, 10.111], [1.652, 0.954, 8.663], [0.0, 1.907, 7.209]]}}], "notes_on_the_results": {"notes": ["in the slab's own method the sheet's valence edge lies at −0.05 eV from the Fermi level, so with 0.1 eV of smearing holes enter that band and hold the Fermi level there; the hole barrier then mostly shows how far the two methods' edges differ"]}, "run_times": ["starting structure from the learned potential PET-MAD, 2 runs (9 to 111 atoms): 18 to 27 s each on 16 vCPUs (Intel Xeon).", "r²SCAN+rVV10 relaxation in our DFT code (111 atoms): 404 s on 60 vCPUs (AMD EPYC).", "r²SCAN+rVV10 single point in our DFT code (111 atoms): 206 s on 60 vCPUs (Intel Xeon).", "r²SCAN+rVV10 single points on the whole and its two parts in our DFT code (111 atoms): 95 s on 60 vCPUs (Intel Xeon).", "r²SCAN+rVV10 relaxation in our DFT code (9 atoms): 38 s on 16 vCPUs (AMD EPYC).", "r²SCAN+rVV10 single point in our DFT code (9 atoms): 23 s on 16 vCPUs (AMD EPYC).", "r²SCAN+rVV10 single points on the whole and its two parts in our DFT code (9 atoms): 25 s on 16 vCPUs (AMD EPYC)."]}